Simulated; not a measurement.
{"formula": "CsAuF6", "space_group": "R-3", "property": "electronic permittivity and Born charges", "method": {"name": "HSE06 perturbation theory, with the ions held, on the structure from r²SCAN", "program": "dft", "known_error": "In our tests of HSE06 on 19 crystals without moments, the electronic permittivity was typically 2% from the measured one, and at worst 35% too low."}, "notes": ["The indices and the reflectance, at normal incidence, hold well below the gap and above the vibrations, and the polarisability is by Clausius and Mossotti's relation. A single permittivity is a mean over directions, and the single index and the reflectance follow from the mean electronic permittivity. The principal indices are listed lowest first, and the birefringence is their spread.", "Tensors have x along a and y in the plane of a and b, and a Born tensor is that of the atom at its site's listed position, with a row for each direction of the field.", "The structure's stability wasn't tested in HSE06.", "The values leave out spin–orbit coupling.", "The remaining notes are on the crystal's structure and ground state.", "In our tests on compounds of Rh, Ir, Pd, Pt or Au with oxygen or a halogen, the gap in r²SCAN was typically 30 to 50% narrower than HSE06's, which may itself be too wide.", "With spin–orbit coupling a gap in r²SCAN is usually too narrow, so it needn't be nearer the real one than the gap without."], "structure": {"cell": {"a": 7.864, "c": 7.968}, "sites": [["Cs", "3a", 0, 0, 0], ["Au", "3b", 0, 0, 0.5], ["F", "18f", 0.0496, 0.2165, 0.6411]], "relaxed_in": "r²SCAN", "starting_structure": "a calculated one from the Materials Cloud three-dimensional crystals database, as copied in the data set Massive Atomic Diversity"}, "values": {"electronic_permittivity": 2.39, "refractive_index": 1.55, "principal_refractive_indices": [1.539, 1.539, 1.559], "birefringence": 0.02, "reflectance_below_the_gap": 0.046, "electronic_polarisability_Å3_per_formula_unit": 10.8, "electronic_permittivity_tensor": [[2.37, 0, 0], [0, 2.37, 0], [0, 0, 2.43]], "born_charges_e": [{"site": "Cs", "mean": 1.41, "tensor": [[1.38, -0.07, 0], [0.07, 1.38, 0], [0, 0, 1.46]]}, {"site": "Au", "mean": 2.99, "tensor": [[2.87, 0.13, 0], [-0.13, 2.87, 0], [0, 0, 3.24]]}, {"site": "F", "mean": -0.73, "tensor": [[-0.36, 0.18, 0.15], [0.2, -1.05, -0.5], [0.13, -0.5, -0.78]]}]}, "ground_state": {"method": "r²SCAN", "program": "dft", "energy_above_hull_meV_per_atom": 0, "magnetic_order": "none"}, "run_times": {"this_property": ["HSE06 single point (8 atoms, 54 k-points): 10 s on 16 vCPUs (AMD EPYC).", "HSE06 DFPT permittivity and Born charges with their ground state (8 atoms, 54 k-points, further k-points of its own for the field's response): 34 s on 16 vCPUs (AMD EPYC).", "Together these used 12 vCPU-minutes."]}}